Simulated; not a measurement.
{"formula": "C10H10O4S2", "space_group": "P-1", "property": "band gap", "method": {"name": "HSE06, without phonons or spin–orbit coupling, but for the values that name the coupling", "program": "dft", "known_error": ""}, "notes": ["HSE06's band edges were sought on its k-mesh, at points where the ground state's bands lie at or near their edges, and where its own levels pointed to a narrower gap. So a place that symmetry doesn't fix is usually taken from those bands, and is only rough.", "Coordinates of k are in the reciprocal axes of the conventional cell."], "structure": {"cell": {"a": 5.42, "b": 6.738, "c": 7.354, "alpha": 82.79, "beta": 72.17, "gamma": 78.18}, "sites": [["C", "2i", 0.0589, 0.3037, 0.0829], ["C", "2i", 0.0824, 0.2346, 0.6051], ["C", "2i", 0.1452, 0.0221, 0.6889], ["C", "2i", 0.2009, 0.5928, 0.8751], ["C", "2i", 0.2583, 0.3986, 0.957], ["H", "2i", 0.2311, 0.4595, 0.4664], ["H", "2i", 0.2552, 0.924, 0.572], ["H", "2i", 0.2703, 0.0199, 0.7814], ["H", "2i", 0.3604, 0.6611, 0.778], ["H", "2i", 0.4609, 0.32, 0.9204], ["O", "2i", 0.1454, 0.6798, 0.3816], ["O", "2i", 0.29, 0.3167, 0.5182], ["S", "2i", 0.1616, 0.0583, 0.1773]], "relaxed_in": "r²SCAN+rVV10", "starting_structure": "a measured one from the Crystallography Open Database"}, "values": {"band_gap_eV": 3.83, "gap_type": "indirect", "valence_top_at": "zone-boundary point k = (0.5, 0, 0)", "conduction_bottom_at": "zone-boundary point k = (0, 0.5, 0)", "least_direct_gap_eV": 4.0, "least_direct_gap_at": "near k = (0.38, 0.06, 0.13)", "band_gap_with_spin_orbit_eV": 3.83}, "ground_state": {"method": "r²SCAN+rVV10", "program": "dft", "energy_above_hull_meV_per_atom": 164, "band_gap_eV": 3.02, "magnetic_order": "none"}, "notes_on_the_results": {"notes": ["Spin–orbit coupling doesn't change the gap in r²SCAN on this structure, and so is taken not to change HSE06's.", "The remaining notes are on the crystal's structure and ground state.", "Its volume ends 7% smaller than in the measured structure from which it began. The calculation leaves out thermal and zero-point expansion."]}, "run_times": {"this_property": ["HSE06 single point with band energies (26 atoms, 30 k-points, bands at 9 k-points): 19 s on 16 vCPUs (Intel Xeon).", "r²SCAN single point (26 atoms, 45 k-points): 17 s on 4 vCPUs (Intel Xeon).", "r²SCAN single point (26 atoms, 168 k-points): 11 s on 16 vCPUs (Intel Xeon).", "r²SCAN single point with band energies, 2 runs (26 atoms, 45 k-points): 5 s (bands at 59 k-points) and 10 s (bands at 156 k-points) on 16 vCPUs.", "r²SCAN+SOC single point with band energies (26 atoms, 45 k-points, with a search for the band edges over many further k-points): 32 s on 16 vCPUs (Intel Xeon).", "Together these used 22 vCPU-minutes.", "Of these, the runs added for a study of the band edges with spin–orbit coupling (methods run: r²SCAN, r²SCAN+SOC) used 17 vCPU-minutes.", "A calculation may also rest on runs that weren't added for it."]}}